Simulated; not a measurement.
{"title": "A matched pair for the selective deposition of Mo: MoCl₅, with no inhibitor, on Mo(110) and on bare Al₂O₃", "precursor": "MoCl₅ [molybdenum pentachloride]", "co-reactant": "H₂ [hydrogen]", "series": ["Selective deposition: each precursor, with no inhibitor, on two surfaces. The first is bare Mo(110), and the second is bare amorphous Al₂O₃", "Selective deposition: MoCl₅ [molybdenum pentachloride], with no inhibitor, on two surfaces. The first is bare Mo(110), and the second is each member in turn"], "method": "Plane-wave PAW DFT, on periodic slabs. Learned potentials quenched any glass and proposed the poses and paths, and r²SCAN+rVV10 refined the lowest, so it gives the structures, bond lengths and charges. The other functionals' energies are single points on those structures, with hybrids only where the slab has a gap. A lower pose or path may exist, and only a few sorts of first reaction were searched.", "known_errors": "Such calculations failed our test of whether they predict a measured selectivity. A kinetic rule, which we fixed beforehand, turned their energies into a call of growth on one surface, on the other, or with no selectivity. It was right for 22 of 50 published cases (44%), where always saying “no selectivity” is right for 25. Of the 25 selective cases it got 6 and had 3 backwards, and it called 9 of the other 25 selective. Where all the functionals agreed it was right for 19 of 38. On 24 further cases it got 11, as does that same guess. This tests the slabs, the energies and that rule together, and says nothing of any one energy's accuracy. The simpler comparisons of rates that are given here weren't tested themselves, and neither they nor the methods' agreement should be read as a forecast of whether or where a film grows. Each surface is one small, ideal patch, which is taken to stay as it is. A rate is that of the most reactive site that was found, however scarce, so a face with few such sites can seem as reactive as one with many. Steps, grain boundaries, dirt, later reactions, the precursor's decomposition in the gas and the growth of nuclei are left out, so a ratio of first steps' rates isn't a film's selectivity. This method's transition states missed our check against measurements: r²SCAN+rVV10 put 18 of 19, mostly of small molecules on silicon and metals, lower against the gas than experiments do, and was off by 0.38 eV on average (76% of their mean size, or 3.7 decades in a rate at 250 °C), and rev-vdW-DF2 by 0.30 eV (59%). A second check judged r²SCAN+rVV10's mean errors by pass marks that we fixed beforehand. Its measurements are mostly of small molecules, and its desorptions mostly of weakly bound ones, near 200 K. The 55 free-energy barriers to desorption from metals were 22% off, mostly too high, which passes, but is no better than guessing one value for all (rev-vdW-DF2 was 30% off, mostly too low, and misses). Without Au and Ag r²SCAN+rVV10's error is 32%, which would miss. The 31 on bare oxides and graphite were 18% off, which passes (rev-vdW-DF2 was 29% off, and misses). The 20 prefactors of desorption were 1.5 decades off, mostly too high, which only just passes, but is no better than guessing one value for all. The 16 free-energy barriers to a first reaction on metals were 26% off, mostly too low, which misses (rev-vdW-DF2 was 26% off, mostly too low, and misses). The 14 free-energy barriers to a layer's decomposition on metals were 51% off, mostly too high, which misses, and is no better than guessing one value for all (rev-vdW-DF2 was 50% off, and misses). The worst was four times too high, in a perfect layer that left its fragments no free site, and 3 more layers gave no value. The 10 chances that a precursor reacts at a collision were 4.2 decades off, too high in 8, which misses, and is no better than guessing one value for all (rev-vdW-DF2 was 4.0 decades off, too high in 8, and misses). About half of those references are our estimates from the dose that saturates a face, whereas the calculation is for its best site. The 12 chances that H₂ or CH₄ reacts at a collision with a metal were 1.6 decades off, too high in 12, which passes (rev-vdW-DF2 was 1.0 decades off, too high in 10, and passes). The 43 full layers' densities were 27% off, which misses. On metals the outcome was right for 42 of 43 molecules that react on heating, and 18 of 27 that leave whole, which misses. Another 5 of its slowest cases hadn't ended. No rate was checked for a precursor of Mo, Ru or Hf, on a native oxide, or for any precursor on a layer. ", "definitions": "Energies are electronic ones, in eV, with no zero-point term. A binding energy, a top and a reaction energy count from the surface and the molecule apart, and are negative where they lie lower. A reaction's top is its highest saddle, or what stands in for one, and its products may lie higher still. Its barrier is that top above the whole molecule's bound state, as it's given. No barrier was searched between that state and the gas or a path's start, so the desorption barrier is taken as the binding's size. A reaction's values are those of the site where its path was followed, and its product may lie lower at another. A table of the fastest reaction's rates takes each method's own fastest at each temperature. A star marks what is bound to the surface, and ·H a molecule or ligand that has taken up a hydrogen.", "rates": {"about": "Rates are by transition-state theory, from each named method's energies on r²SCAN+rVV10's structures, with a value for each temperature. The spread is the range of the methods' logarithms. rev-vdW-DF2 and optB88-vdW are close kin, so their agreement shows little. Gases are ideal, with their translation, rigid rotation, symmetry number and spin. Calculated vibrations are r²SCAN+rVV10's harmonic ones, of the whole molecule and of the surface's light atoms that it engages. A small imaginary one counts as real, and any under 50 cm⁻¹ is raised to that. Every site is taken to cover 0.2 nm², to match the calculated one, to ignore its neighbours and to trap each molecule that strikes it while it's empty. Desorption follows from that by detailed balance. “At once” marks a constant over kT/h, about 10¹³ s⁻¹, where this theory fails and no spread is given. A reaction's rate is how fast an unreacted site is converted for good, if that were its only reaction. A product can fall back until its by-product leaves, or until a further step uses it up, which is assumed to take a second. Only the time that a site spends unreacted is counted, so a rate can exceed that step's. A reaction with no barrier, whose product lies below the bound molecule, is taken straight from the gas, with no wait as that molecule, so its rate is an upper limit. An H atom that splits off an arriving molecule on a metal is assumed not to return. The rate includes the wait for a molecule, so it can't exceed the collisions, and methods that all reach that limit may still differ on the barrier. Tunnelling, other conformers and a weakly bound molecule's free gliding are left out, so the spread isn't the whole error. These are single steps on an ideal face, and not rates of growth.", "celsius": [250, 400, 550], "pressures_Pa": {"precursor": 10, "co-reactant": 100}}, "surfaces": {"Mo(110)": {"is": "bare Mo(110)", "work_function_eV": {"r²SCAN+rVV10": 4.74}}, "bare Al₂O₃": {"is": "bare amorphous Al₂O₃", "note": "This is one patch of 1.1 nm² of one glass, whose sites differ from each other and from other patches'.", "slab's_band_edges_from_the_vacuum_eV": {"r²SCAN+rVV10": {"highest_filled": -7.2, "lowest_empty": -2.87}, "HSE06-D3(BJ)": {"highest_filled": -8.03, "lowest_empty": -2.64}}}}, "precursor_on_the_clean_surfaces": {"Mo(110)": {"cell": "1.12 nm², 64 atoms before the gas, 3×3 k-points and 510 eV", "doubts": ["Some of these results are doubtful; see the notes after them."], "whole_molecule": {"held_by": "4 bonds between its Mo and the face's Mo and 8 bonds between its Cl and the face's Mo", "shortest_distances_Å": {"its Mo to the face's Mo": 2.58, "its Cl to the face's Mo": 2.41}, "its_most_stretched_bond": "Mo–Cl, by 16%", "bader_charge_of_the_bound_molecule_e": -1.8, "binding_energy_eV": {"r²SCAN+rVV10": -6.78, "rev-vdW-DF2": -6.31, "optB88-vdW": -6.23, "spread": "0.55 eV (8%)"}, "vibrations": "calculated", "desorption": {"log10_prefactor_per_second_at_400_C": 17.4, "log10_rate_constant_per_second": {"r²SCAN+rVV10": [-46.6, -32.3, -23.3], "rev-vdW-DF2": [-42.0, -28.8, -20.4], "optB88-vdW": [-41.3, -28.2, -19.9], "spread": [5.3, 4.1, 3.4]}}}, "fastest_reaction_by_r²SCAN+rVV10_at_400_C": {"equation": "MoCl₅ → MoCl₄* + Cl*", "doubts": ["Some of these results are doubtful; see the notes after them."], "sort": "scission of its Mo–Cl bond", "bader_charge_of_the_gas's_atoms_at_its_end_e": -2.19, "reaction_energy_eV": {"r²SCAN+rVV10": -7.56, "rev-vdW-DF2": -6.98, "optB88-vdW": -6.85, "spread": "0.71 eV (9%)"}, "vibrations": "calculated", "notes_on_the_results": {"doubts": ["No barrier was found on the path to its product, so its rate is an upper limit."]}}, "log10_rate_of_the_fastest_reaction_per_site_per_second": {"r²SCAN+rVV10": [4.1, 4.1, 4.0], "rev-vdW-DF2": [4.1, 4.1, 4.0], "optB88-vdW": [4.1, 4.1, 4.0], "spread": [0.0, 0.0, 0.0]}, "notes_on_the_results": {"doubts": ["The search for poses also met a reacted state (MoCl₅ → MoCl₃* + Cl* + Cl*) at about -7.7 eV in r²SCAN+rVV10, below the bound molecule and every product on the surface that is given. No path to it is given, so the molecule may be held more firmly than these values and rates suggest."]}}, "bare Al₂O₃": {"cell": "1.11 nm², 99 atoms before the gas, 1×1 k-points and 540 eV", "doubts": ["Some of these results are doubtful; see the notes after them."], "whole_molecule": {"held_by": "1 bond between its Mo and the face's O and 2 bonds between its Cl and the face's Al", "shortest_distances_Å": {"its Mo to the face's O": 1.9, "its Cl to the face's Al": 2.19}, "its_most_stretched_bond": "Mo–Cl, by 23%", "bader_charge_of_the_bound_molecule_e": -0.39, "binding_energy_eV": {"r²SCAN+rVV10": -2.86, "rev-vdW-DF2": -2.51, "optB88-vdW": -2.72, "HSE06-D3(BJ)": -3.01, "spread": "0.50 eV (17%)"}, "vibrations": "calculated", "desorption": {"log10_prefactor_per_second_at_400_C": 17.7, "log10_rate_constant_per_second": {"r²SCAN+rVV10": [-8.4, -2.6, 1.1], "rev-vdW-DF2": [-5.1, 0.0, 3.2], "optB88-vdW": [-7.1, -1.5, 1.9], "HSE06-D3(BJ)": [-9.9, -3.7, 0.2], "spread": [4.8, 3.7, 3.0]}}}, "fastest_reaction_by_r²SCAN+rVV10_at_400_C": {"equation": "MoCl₅ → MoCl₄* + Cl*", "doubts": ["Some of these results are doubtful; see the notes after them."], "sort": "scission of its Mo–Cl bond", "bader_charge_of_the_gas's_atoms_at_its_end_e": -0.53, "reaction_energy_eV": {"r²SCAN+rVV10": -3.22, "rev-vdW-DF2": -2.9, "optB88-vdW": -3.08, "HSE06-D3(BJ)": -3.33, "spread": "0.43 eV (13%)"}, "vibrations": "calculated", "notes_on_the_results": {"doubts": ["No barrier was found on the path to its product, so its rate is an upper limit."]}}, "log10_rate_of_the_fastest_reaction_per_site_per_second": {"r²SCAN+rVV10": [4.1, 4.1, 4.0], "rev-vdW-DF2": [4.1, 4.1, 3.0], "optB88-vdW": [4.1, 4.1, 3.8], "HSE06-D3(BJ)": [4.1, 4.1, 4.0], "spread": [0.0, 0.0, 1.0]}, "notes_on_the_results": {"doubts": ["The bound molecule has a bond far longer than in the gas (Mo–Cl, by 23%), so it's only loosely called whole."]}}}, "co_reactant_on_the_clean_surface": {"Mo(110)": {"cell": "1.12 nm², 64 atoms before the gas, 3×3 k-points and 510 eV", "whole_molecule": {"held_by": "2 bonds between its H and the face's Mo", "shortest_distances_Å": {"its H to the face's Mo": 1.88}, "its_most_stretched_bond": "H–H, by 17%", "bader_charge_of_the_bound_molecule_e": -0.17, "binding_energy_eV": {"r²SCAN+rVV10": -0.5, "rev-vdW-DF2": -0.4, "optB88-vdW": -0.35, "spread": "0.15 eV (30%)"}, "vibrations": "calculated", "desorption": {"log10_prefactor_per_second_at_400_C": 14.4, "log10_rate_constant_per_second": {"r²SCAN+rVV10": [10.2, 11.2, 11.7], "rev-vdW-DF2": [11.1, 11.9, 12.3], "optB88-vdW": [11.6, 12.3, 12.6], "spread": [1.4, 1.1, 0.9]}}}, "fastest_reaction_by_r²SCAN+rVV10_at_400_C": {"equation": "H₂ → H* + H*", "doubts": ["Some of these results are doubtful; see the notes after them."], "sort": "scission of its H–H bond", "lengths_at_its_top_Å": {"H–H, parting": 1.06}, "bader_charge_of_the_gas's_atoms_at_its_end_e": -0.98, "barrier_eV": {"r²SCAN+rVV10": 0.05, "rev-vdW-DF2": 0.07, "optB88-vdW": 0.08, "spread": "0.03 eV"}, "top_eV": {"r²SCAN+rVV10": -0.45, "rev-vdW-DF2": -0.34, "optB88-vdW": -0.27, "spread": "0.18 eV (40%)"}, "reaction_energy_eV": {"r²SCAN+rVV10": -1.62, "rev-vdW-DF2": -1.41, "optB88-vdW": -1.33, "spread": "0.29 eV (18%)"}, "vibrations": "calculated", "log10_prefactor_per_second_at_400_C": 13.0, "notes_on_the_results": {"doubts": ["By r²SCAN+rVV10 at 400 °C its H could return within a second, so its rate holds only if that H is carried off."]}}, "log10_rate_of_the_fastest_reaction_per_site_per_second": {"r²SCAN+rVV10": [6.2, 6.2, 6.1], "rev-vdW-DF2": [6.2, 6.1, 6.0], "optB88-vdW": [6.2, 6.0, 5.9], "spread": [0.0, 0.2, 0.2]}}}, "comparison": {"about": "These are calculated steps on ideal slabs, and no forecast of whether or where a film grows, even where the methods agree. A rule that we built on such steps called 22 of 50 published cases of selective deposition rightly (44%), where always saying “no selectivity” gets 25. What follows comes from the same states as the rates above. The precursor's uptake is how often an empty site gains it for at least a second. Where the bound molecule stays that long, every collision is assumed to count, less any that a calculated saddle before that state turns back. Otherwise it's the collisions times the chance of its likeliest reaction that leaves its central atom there. It has a range where a product can fall back or carry that atom off, or where the whole molecule, if it ignored its neighbours, would fill most sites but leaves within a second, as the further step that uses that state up takes a second or no time. Where r²SCAN+rVV10 has a by-product leave within that second, its calculated exit is the further step, and gives no range.", "log10_of_the_precursor's_uptake_on_Mo(110)_over_that_on_bare Al₂O₃": {"r²SCAN+rVV10": [0.0, 0.0, 0.0], "rev-vdW-DF2": [0.0, 0.0, "0.0 to 1.1"], "optB88-vdW": [0.0, 0.0, 0.3], "spread": [0.0, 0.0, 1.1]}, "at_400_C": "By r²SCAN+rVV10, on Mo(110) the precursor binds by 6.8 eV and stays, and is assumed to be taken up at every collision, which is an upper limit, as any barrier on its way in is left out. On bare Al₂O₃ the precursor binds by 2.9 eV and stays, and is assumed to be taken up at every collision, which is an upper limit, as any barrier on its way in is left out. On bare Al₂O₃ its bound state already has a bond far longer than in the gas, and so is partly reacted. Its calculated uptake is within tenfold on the two by all 3 methods. It's over 1 s⁻¹ on both by all 3 methods."}, "run_times": {"about": "Measured hours of all the calculations that this pair draws on, most of which other records share. A card is a GPU.", "programs": ["dft", "dft", "PET-MAD-S 1.6.0", "simple-dftd3 1.7"], "r²SCAN+rVV10": {"core_hours": 255.71}, "rev-vdW-DF2": {"core_hours": 11.97}, "optB88-vdW": {"core_hours": 11.68}, "HSE06-D3(BJ)": {"core_hours": 6.94}, "searches, and other runs": {"core_hours": 41.52, "card_hours": 0.03}}}